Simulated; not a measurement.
{"formula": "Pb2HgNpO6", "space_group": "R3", "property": "refractive index and optical absorption", "method": {"name": "r²SCAN by independent particles, moved to HSE06's gap, without excitons, local fields, phonons or spin–orbit coupling", "program": "dft", "known_error": "We have no test on magnets, and in our tests on 54 other crystals with direct gaps over 1.2 eV, it missed the refractive index measured below the gap by 3% on average."}, "notes": ["Spin–orbit coupling, which is left out, splits a partly filled f shell, and may change the gap and this spectrum markedly.", "The onsets share the error of HSE06's gap. We have no test on such magnets, and in our tests on four magnetic dioxides of actinides HSE06 missed the measured gap by 0.3 eV on average.", "The remaining notes are on the crystal's structure and ground state.", "A partly filled 5f shell has several states in r²SCAN, and a calculation can end in one that is up to 0.1 eV per atom above the lowest, with another gap and another ranking of the magnetic orders.", "The ground state's moments on neptunium are the spins alone, without the orbital moments that spin–orbit coupling brings. The real moments on neptunium, and their order, may be quite different, or they may vanish.", "r²SCAN puts the filled 5f levels of neptunium too high and the empty ones too low, so the real gap may be much wider than r²SCAN's, as it was by 1.5 to 2 eV in our tests of three dioxides.", "With spin–orbit coupling a gap in r²SCAN is usually too narrow, so it needn't be nearer the real one than the gap without.", "r²SCAN can choose the wrong magnetic order, or give one to a crystal that really has none."], "caution": "Some of these results are doubtful; see the notes after them.", "values": {"refractive_index_at_long_wavelengths": 2.4, "electronic_permittivity": 5.77, "refractive_index_at_589_nm": 2.52, "refractive_index_at_589_nm_by_polarisation": {"across c": 2.54, "along c": 2.49}, "birefringence_at_long_wavelengths": 0.045, "birefringence_at_589_nm": 0.046, "abbe_number": 15, "onset_of_direct_absorption_at_1_per_μm_eV": 3.29, "onset_above_band_gap_eV": 0.61, "onset_of_direct_absorption_at_10_per_μm_eV": 3.6, "direct_absorption_at_589_nm_per_μm": 0, "efficiency_of_an_ideal_solar_cell_0.5_μm_thick_by_direct_absorption_percent": 1.6}, "structure": {"cell": {"a": 6.082, "c": 14.751}, "sites": [["Pb", "3a", 0, 0, 0], ["Pb", "3a", 0, 0, 0.4915], ["Hg", "3a", 0, 0, 0.2293], ["Np", "3a", 0, 0, 0.7178], ["O", "9b", 0.0101, 0.4184, 0.4553], ["O", "9b", 0.0965, 0.7171, 0.2959]], "relaxed_in": "r²SCAN", "starting_structure": "a calculated one from the Alexandria database"}, "ground_state": {"method": "r²SCAN", "program": "dft", "energy_above_hull_meV_per_atom": 65, "magnetic_order": "antiferromagnetic"}, "notes_on_the_results": {"notes": ["Every transition is moved up by 1.21 eV, which makes the least direct gap 3.00 eV, as in HSE06. The band gap in HSE06 is 2.69 eV, and without phonons nothing is absorbed between the two.", "The transition across r²SCAN's least direct gap is weak: its Kane energy 2|p|²/m is 0.02 eV, as a mean over polarisations (0.00 across c and 0.05 along c). The first transition at that point whose mean Kane energy is 1 eV or more lies 2.76 eV higher.", "Some polarisation reaches 1 per μm at 3.29 eV, but from 3.32 to 3.50 eV none does, and only at 3.51 eV do they all. By axis, it is first reached at 3.29 eV across c and 3.51 eV along c. In between, the strongest absorption falls back to 0.22 per μm, at 3.44 eV.", "Up to 10 eV, the mean ε₂, smoothed by 0.1 eV, has peaks of 5.8 at 5.1 eV and 7.7 at 6.3 eV.", "Sunlight (AM1.5G) offers 4.1 mA/cm² above the band gap of 2.69 eV, of which a film 500 nm thick on a mirror, with no reflection at its front, absorbs 0.8 by direct transitions. With only the radiative loss of a perfect absorber with that gap, a film's efficiency would be 1.6%. With so indirect a gap a real film also absorbs with a phonon's help, as silicon does, and could be far more efficient.", "In a magnet one shift for all transitions is crude, and those within an ion's own shell, which colour many such crystals, are missing. With Pb and Np, spin–orbit coupling could lower the edge by anything from almost nothing to about 1.2 eV, and no value from this spectrum is corrected for that. If p, d or f levels of Pb, Hg and Np form a band edge, spin–orbit coupling mixes them, which can brighten a weak or forbidden transition, though not one that parity forbids, and can shrink the spread between polarisations. r²SCAN misplaces the f levels of Np, so the transitions from or to them are unreliable.", "A weaker band lies below the main absorption, and the onset at 1 per μm may be either's."]}, "run_times": {"this_property": ["HSE06 single point with band energies, 2 runs (20 atoms, 25 k-points, bands at 3 k-points, spin-polarised): 4.1 to 8.6 min each on 16 vCPUs (Intel Xeon).", "PBEsol+U single point, 2 runs (20 atoms, 16 k-points, spin-polarised): 8 to 9 s each on 4 vCPUs (AMD EPYC).", "PBEsol+U search for the lowest filling of the orbitals (20 atoms, 16 k-points, spin-polarised, light settings): 8 s on 4 vCPUs (AMD EPYC).", "r²SCAN single point with independent-particle optics, 2 runs (20 atoms, 108 k-points, spin-polarised): 3.0 min (1 k-point for the optics, 54 empty bands) and 17 min (89 empty bands, k·p interpolation between the k-points) on 16 vCPUs (Intel Xeon).", "Together these used 8.7 vCPU-hours."]}}